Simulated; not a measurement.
{"formula": "TlGeVI6", "space_group": "P312", "property": "band gap", "method": {"name": "HSE06, without phonons or spin–orbit coupling, but for the values that name the coupling", "program": "dft", "known_error": "In our tests on 44 magnetic insulators of 3d metals, HSE06 missed the measured gap, mostly an edge of absorption, by 0.7 eV on average, and was usually too wide."}, "notes": ["Whether the gap is direct is judged in the zone of the magnetic cell, which is twice as large as the crystal's primitive cell and folds its bands.", "HSE06 can hold up moments and open a false gap in a compound that is really a metal, as many with one d electron or a mixed valence are.", "That is with the moments along c, and is only an estimate, since a magnet's band edges may be other states in the two methods.", "The remaining notes are on the crystal's structure and ground state.", "r²SCAN+U+rVV10 can choose the wrong magnetic order, or give one to a crystal that really has none."], "caution": "The crystal's structure or ground state is in some doubt; see the notes after the results.", "values": {"band_gap_eV": 0.49, "gap_type": "indirect", "least_direct_gap_eV": 0.76, "band_gap_with_spin_orbit_eV": 0.41, "sizes_of_the_largest_moments_within_atomic_spheres_μB": {"V": 2.52, "Ge": 0.12}}, "structure": {"cell": {"a": 7.356, "c": 7.347}, "sites": [["Tl", "1a", 0, 0, 0], ["Ge", "1d", "1/3", "2/3", 0.5], ["V", "1f", "2/3", "1/3", 0.5], ["I", "6l", 0.3699, 0.0074, 0.278]], "relaxed_in": "r²SCAN+U+rVV10 (U = 1 eV on V)", "starting_structure": "a calculated one from the Alexandria database"}, "ground_state": {"method": "r²SCAN+U+rVV10", "program": "dft", "energy_above_hull_meV_per_atom": 74, "band_gap_eV": 0.27, "band_gap_with_spin_orbit_eV": 0.19, "magnetic_order": "antiferromagnetic"}, "notes_on_the_results": {"notes": ["The gap with spin–orbit coupling is HSE06's, less the 0.08 eV that the coupling takes from the gap in r²SCAN+U+rVV10 on this structure.", "The coupling changes the ground state's gap by at most a third, and on average narrows its direct gaps by under a third of the least one, so the bands are taken not to be inverted by it.", "The remaining notes are on the crystal's structure and ground state.", "The ground state's band edges weren't searched for again with spin–orbit coupling, so its gap with that may be too wide."]}, "run_times": {"this_property": ["HSE06 single point with band energies, 4 runs (18 atoms, 12 k-points, spin-polarised): from 95 s (bands at 6 k-points) to 6.8 min (bands at 15 k-points) on 32 vCPUs, summing to 17 min.", "PBEsol+U single point, 2 runs (18 atoms, 4 k-points, spin-polarised): 19 to 21 s each on 4 vCPUs (Intel Xeon).", "PBEsol+U search for the lowest filling of the orbitals (18 atoms, 4 k-points, spin-polarised, light settings): 23 s on 4 vCPUs (Intel Xeon).", "Together these used 9.2 vCPU-hours."]}}